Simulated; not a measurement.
{"formula": "Mn2Ga5", "space_group": "P4/mbm", "property": "pair of antisites", "of": {"defect": "Ga and Mn on each other's sites", "charge": 0}, "method": {"name": "r²SCAN supercell, relaxed in a fixed cell", "program": "dft", "known_error": "It wasn't checked against measurement; in seven tests a larger cell changed it by up to 0.34 eV, and may change it by more where the two atoms aren't neighbours or leave their sites."}, "notes": ["Two nearby atoms of unlike elements, from among Ga and Mn, were exchanged in a ferromagnetic supercell of 56 atoms that repeats every 10.3 Å, and all atoms were relaxed in the fixed cell.", "An element's sites are numbered in the order in which the structure lists them.", "The remaining notes are on the crystal's structure and ground state.", "r²SCAN can give a metal moments that are too large, or that the real one lacks, and can choose the wrong order."], "caution": "The crystal's structure or ground state is in some doubt; see the notes after the results.", "structure": {"cell": {"a": 8.782, "c": 2.696}, "sites": [["Mn", "4g", 0.1793, 0.6793, 0], ["Ga", "2c", 0, 0.5, 0.5], ["Ga", "8j", 0.0639, 0.2064, 0.5]], "relaxed_in": "r²SCAN", "starting_structure": "a measured one from the Crystallography Open Database"}, "values": {"energy_to_exchange_two_nearby_atoms_eV": 1.65}, "ground_state": {"method": "r²SCAN", "program": "dft", "energy_above_hull_meV_per_atom": 18, "magnetic_order": "ferromagnetic", "kind_of_order_is_decided_in_this_method": false}, "notes_on_the_results": {"notes": ["The cheapest pair is Ga2–Mn (2.64 Å), whose exchange takes 1.65 eV.", "The mean distance to the atoms that were nearest to each site goes from 2.70 to 2.70 Å with Mn on Ga2's site (3 Mn and 7 Ga, which end at 2.57 to 2.97 Å) and from 2.67 to 2.71 Å with Ga on Mn's site (3 Mn and 9 Ga, which end at 2.57 to 2.85 Å).", "The exchanged atoms' moments: Mn −3.7 μB, against +2.9 on its own site. Each is counted in a sphere whose size follows the atom's shortest bond, so part of a change can come from that. It changes the crystal's net moment by −5.60 μB.", "A learned potential (PET-OMat) gave DFT its first guesses, and found no other low minimum by pushing the atoms around this pair, leaving aside any in which it goes back. Also relaxed: Ga2–Mn (2.72 Å), 0.02 eV higher; Ga1–Mn (2.60 Å), 0.05 eV higher.", "The remaining notes are on the crystal's structure and ground state.", "The magnetic order is undecided, since the lowest states are too close to rank with confidence."]}, "run_times": {"this_property": ["The learned potential PET-OMat, relaxations of a supercell with an antisite pair (56 atoms, 3 defect positions): 26 s on 16 vCPUs (AMD EPYC).", "r²SCAN relaxation in a fixed cell, 6 runs (56 atoms, 3×3×3 k-mesh, spin-polarised): from 1.8 min (4 steps) to 3.9 min (5 steps) on 16 vCPUs (AMD EPYC), summing to 19 min.", "r²SCAN single point, 7 runs (spin-polarised): from 25 s (14 atoms, 768 k-points) to 12 min (56 atoms, 192 k-points) on 16 vCPUs (AMD EPYC), summing to 36 min.", "r²SCAN single point (14 atoms, 108 k-points, spin-polarised): 18 s on 4 vCPUs (AMD EPYC).", "Together these used 15 vCPU-hours.", "Its runs, timed or not, include those on the perfect crystal."]}}